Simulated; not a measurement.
{"formula": "Rb2NpCl6", "space_group": "Fm-3m", "property": "Bader charges", "method": {"name": "r²SCAN+U (U = 1 eV on Np), with Bader's analysis of the density", "program": "our DFT code", "known_error": "In our tests on over 100 crystals, our DFT code's and VASP's mean charges of an element differed by 0.01 e in the median, and by about 0.3 e at most, in perchlorates, where our DFT code's match a calculation with all the electrons."}, "notes": ["A Bader charge is not an oxidation state: in a salt it's usually smaller, and in an alloy it also counts how the atoms share the space.", "Our own script averages the atoms' charges, and gives any maximum of the density on a bond between two like atoms of a non-metal or metalloid to those atoms.", "The values leave out spin–orbit coupling.", "The remaining notes are on the crystal's structure and ground state.", "The ground state's moments on neptunium are the spins alone, without the orbital moments that spin–orbit coupling brings. The real moments on neptunium, and their order, may be quite different, or they may vanish.", "r²SCAN+U can choose the wrong magnetic order, or give one to a crystal that really has none."], "caution": "The crystal's structure or ground state is in some doubt; see the notes after the results.", "values": {"mean_charges_e": {"Rb": 0.9, "Np": 2.32, "Cl": -0.69}, "mean_basin_volumes_Å3": {"Rb": 30.4, "Np": 17.9, "Cl": 34.4}}, "structure": {"cell": {"a": 10.455}, "sites": [["Rb", "8c", 0.25, 0.25, 0.25], ["Np", "4a", 0, 0, 0], ["Cl", "24e", 0.2491, 0, 0]], "relaxed_in": "r²SCAN+U (U = 1 eV on Np)", "starting_structure": "a calculated one, made by putting other elements into a structure from the Materials Project or the Crystallography Open Database and relaxing it with the learned potential PET-OMat"}, "ground_state": {"method": "r²SCAN+U", "program": "our DFT code", "energy_above_hull_meV_per_atom": 6, "magnetic_order": "ferromagnetic", "kind_of_order_is_decided_in_this_method": false}, "notes_on_the_results": {"notes": ["The remaining notes are on the crystal's structure and ground state.", "The crystal lies 6 meV per atom above another structure of this formula, one from Alexandria in space group P2_1/c.", "The magnetic order is undecided, since the lowest states are too close to rank with confidence. The spins lie 7.4 Å or more apart and hardly couple, so they would be paramagnetic at all but the lowest temperatures.", "The gap depends on the order: in r²SCAN+U and on the same k-points, another state, with opposed spins and no net moment, has a gap that is 0.12 eV wider."]}, "run_times": {"this_property": ["Our DFT code, r²SCAN+U single point with Bader charges (9 atoms, 128 k-points, spin-polarised): 44 s on 4 vCPUs (Intel Xeon)."]}}